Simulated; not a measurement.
{"formula": "BaLa2PtTe5", "space_group": "P4/mbm", "property": "refractive index and optical absorption", "method": {"name": "r²SCAN+rVV10 by independent particles, moved to HSE06's gap, without excitons, local fields, phonons or spin–orbit coupling", "program": "dft", "known_error": "In our tests on 54 crystals with direct gaps over 1.2 eV, it missed the refractive index measured below the gap by 3% on average, while Abbe numbers were about a quarter too high, and absorption near the edge was often only half the measured."}, "notes": ["If p, d or f levels of Pt and Te form a band edge, spin–orbit coupling mixes them, which can brighten a weak or forbidden transition, though not one that parity forbids. r²SCAN+rVV10 misplaces the f levels of La, so the transitions from or to them are unreliable.", "The onsets share the error of HSE06's gap. In our tests on nine compounds of Pd, Pt or Ir without moments, none an oxide, fluoride or chloride, HSE06 missed the measured gap by 0.3 eV on average, either way.", "The remaining notes are on the crystal's structure and ground state.", "Without spin–orbit coupling, a narrow gap in r²SCAN+rVV10 of a compound of Sb, Te, Hg or Tl can be too wide as well as too narrow."], "caution": "Some of these results are doubtful; see the notes after them.", "structure": {"cell": {"a": 8.7, "c": 7.898}, "sites": [["Ba", "2a", 0, 0, 0], ["La", "4h", 0.157, 0.657, 0.5], ["Pt", "2d", 0, 0.5, 0], ["Te", "2b", 0, 0, 0.5], ["Te", "8k", 0.3537, 0.8537, 0.2351]], "relaxed_in": "r²SCAN+rVV10", "starting_structure": "a calculated one from the Open Quantum Materials Database"}, "values": {"refractive_index_at_long_wavelengths": 3.3, "electronic_permittivity": 10.9, "refractive_index_at_589_nm": 3.68, "refractive_index_at_589_nm_by_polarisation": {"across c": 3.51, "along c": 4.02}, "birefringence_at_long_wavelengths": 0.232, "birefringence_at_589_nm": 0.51, "abbe_number": null, "onset_of_direct_absorption_at_1_per_μm_eV": 1.31, "onset_above_band_gap_eV": 0.64, "onset_of_direct_absorption_at_10_per_μm_eV": 1.78, "direct_absorption_at_589_nm_per_μm": 13, "efficiency_of_an_ideal_solar_cell_0.5_μm_thick_by_direct_absorption_percent": 13.4}, "ground_state": {"method": "r²SCAN+rVV10", "program": "dft", "energy_above_hull_meV_per_atom": 110, "magnetic_order": "none"}, "notes_on_the_results": {"notes": ["Every transition is moved up by 0.20 eV, which makes the least direct gap 0.67 eV, as in HSE06. That is also its band gap.", "The transition across r²SCAN+rVV10's least direct gap, at Γ, is forbidden or nearly so: its Kane energy 2|p|²/m is under 0.01 eV. The first transition at that point whose mean Kane energy is 1 eV or more lies 1.26 eV higher.", "Direct absorption that is under 1 per μm, but can still matter in a thick piece, begins at the least direct gap of 0.67 eV.", "The polarisations' onsets lie close together: their spread, from where one reaches 1 per μm to where all do, is 0.02 eV.", "Up to 8 eV, the mean ε₂, smoothed by 0.1 eV, has peaks of 12 at 2.8 eV and 12 at 3.8 eV.", "Light of 589 nm lies above the direct gap, so the index there is the real part of a complex one, which we haven't tested and which can change fast with the wavelength. The mean index rises by 0.1623 from 656 to 486 nm, for an Abbe number of 16.5, which doesn't count, since the crystal absorbs at or near those wavelengths.", "Sunlight (AM1.5G) offers 61.1 mA/cm² above the band gap of 0.67 eV, of which a film 500 nm thick on a mirror, with no reflection at its front, absorbs 38.3. With only the radiative loss of a perfect absorber with that gap, a film's efficiency would be 13.4%."]}, "run_times": {"this_property": ["HSE06 single point with band energies (18 atoms, 36 k-points, bands at 2 k-points): 24 s on 32 vCPUs (AMD EPYC).", "HSE06 single point (18 atoms, 36 k-points): 15 s on 32 vCPUs (AMD EPYC).", "r²SCAN+rVV10 single point with independent-particle optics (18 atoms, 54 k-points, 301 bands, k·p interpolation between the k-points): 98 s on 4 vCPUs (AMD EPYC).", "r²SCAN+rVV10 single point with independent-particle optics (18 atoms, 54 k-points, 1 k-point for the optics, 92 empty bands): 43 s on 4 vCPUs (AMD EPYC).", "Together these used 30 vCPU-minutes."]}}